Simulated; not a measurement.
{"formula": "Li2SnGeSe4", "space_group": "Cm", "property": "electric field gradients and quadrupole couplings", "method": {"name": "r²SCAN+rVV10", "program": "dft", "known_error": "In our tests on 74 crystals, 83 quadrupole couplings of various elements lay typically 10% from the measured ones, and within 25% four times in five, though small ones can be far off."}, "notes": ["The gradients are for atoms at rest. Vzz is the tensor's principal value of largest size. A coupling is the size of eQVzz/h, for the isotope's tabulated quadrupole moment Q (Stone, IAEA, INDC(NDS)-0833, 2021). A site's number counts its element's sites in the structure's order.", "Spin–orbit coupling is left out, which can move the gradients at and beside Sn. In our tests it moved some heavy elements' by next to nothing, and Bi's in Bi₂Se₃ by over half.", "The remaining notes are on the crystal's structure and ground state.", "The gap in r²SCAN+rVV10 is typically 20 to 30% too narrow, by our tests."], "caution": "Some of these results are doubtful; see the notes after them.", "values": {"sites": {"Li": {"Vzz_1e21_V_per_m2": 0.15, "asymmetry": 0.16, "Vzz_axis": "along a", "isotope": "7Li", "quadrupole_coupling_size_MHz": 0.145, "highest_NQR_line_MHz": 0.073}, "Sn": {"Vzz_1e21_V_per_m2": -9.27, "asymmetry": 0.36}, "Ge": {"Vzz_1e21_V_per_m2": 2.47, "asymmetry": 0.67, "isotope": "73Ge", "quadrupole_coupling_size_MHz": 11.7, "highest_NQR_line_MHz": 1.88}, "Se1": {"Vzz_1e21_V_per_m2": 28.2, "asymmetry": 0.76}, "Se2": {"Vzz_1e21_V_per_m2": 26.4, "asymmetry": 0.98}, "Se3": {"Vzz_1e21_V_per_m2": 34.0, "asymmetry": 0.29}}}, "structure": {"cell": {"a": 8.382, "b": 9.648, "c": 6.224, "beta": 129.66}, "sites": [["Li", "4b", 0, 0.2472, 0], ["Sn", "2a", 0.0498, 0, 0.5441], ["Ge", "2a", 0.4848, 0, 0.4731], ["Se", "2a", 0.1339, 0, 0.0564], ["Se", "2a", 0.4811, 0, 0.8512], ["Se", "4b", 0.154, 0.2975, 0.5051]], "relaxed_in": "r²SCAN+rVV10", "starting_structure": "a calculated one from the Open Quantum Materials Database"}, "ground_state": {"method": "r²SCAN+rVV10", "program": "dft", "energy_above_hull_meV_per_atom": 14, "magnetic_order": "none"}, "notes_on_the_results": {"notes": ["Where the asymmetry is near 1, Vzz's sign and axis say little."]}, "run_times": {"this_property": ["r²SCAN+rVV10 single point with electric field gradients (8 atoms, 192 k-points): 55 s on 4 vCPUs (Intel Xeon)."]}}